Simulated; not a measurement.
{"formula": "Ca2HfZrO6", "space_group": "P2_1/c", "property": "point defect", "of": {"defect": "O vacancy", "site": ["O", "4e", 0.3549, 0.0401, 0.2489]}, "method": {"name": "DD-RSH-CAM supercell at one k-point, with the atoms held where r²SCAN left them after a search in PBEsol, and corrected for its size", "program": "VASP 6.6.1, with our DFT code for the band gap and the permittivities, and pydefect 0.10.1 for the correction", "known_error": "Seven anion vacancies' levels were 0.2 eV from measured ones on average."}, "notes": ["The remaining notes are on the crystal's structure and ground state.", "The gap in r²SCAN is typically 20 to 30% too narrow, by our tests."], "caution": "Some of these results are doubtful; see the notes after them.", "structure": {"cell": {"a": 5.567, "b": 5.753, "c": 9.737, "beta": 124.85}, "sites": [["Ca", "4e", 0.2367, 0.051, 0.7501], ["Hf", "2a", 0, 0, 0], ["Zr", "2d", 0.5, 0, 0.5], ["O", "4e", 0.1407, 0.2016, 0.4436], ["O", "4e", 0.2449, 0.6998, 0.444], ["O", "4e", 0.3549, 0.0401, 0.2489]], "relaxed_in": "r²SCAN", "starting_structure": "a calculated one from the Alexandria database"}, "values": {"host_band_gap_eV": 7.25, "stable_charges": [2, 1, 0], "further_charges_may_be_stable": true, "transition_levels": [{"charges": "+2/+1", "above_valence_band_eV": 4.49, "below_conduction_band_eV": 2.76}, {"charges": "+1/0", "above_valence_band_eV": 5.41, "below_conduction_band_eV": 1.84}]}, "ground_state": {"method": "r²SCAN", "program": "our DFT code", "energy_above_hull_meV_per_atom": 0, "magnetic_order": "none"}, "notes_on_the_results": {"notes": ["Charges from +2 to 0 were calculated, in a supercell of 80 atoms whose images lie 11.1 Å apart. There, at one mean-value k-point, away from Γ, VASP relaxed eight defect structures with PBEsol, and then, with r²SCAN, the best at each charge that the defect held. A relaxation stops, often at its first step in the second functional, once it is predicted to gain under 4 meV more in the first or 8 meV in the second, and that gain is counted. One that runs out of steps may have up to 50 meV left. The size correction (after Kumagai and Oba) uses a static permittivity of 27 to 45 by axis. Of three sites it is on the one that is lowest at a charge of +2, by 0.06 and 0.08 eV in PBEsol. Its other charges were started only there, and on another site its levels may differ.", "VASP then ran DD-RSH-CAM on three of the defect's structures and on the perfect cell, with the atoms held. Those are the states that were stable in r²SCAN or might become so, and the hybrid hasn't tested any other charge. The valence-band top is the perfect cell's highest level, moved by r²SCAN's step from its k-point to the true top, and the gap of 7.3 eV is DD-RSH-CAM's by our DFT code. These values leave out spin–orbit coupling, which narrows the ground state's gap by 0.03 eV. DD-RSH-CAM's share of exact exchange falls from 100% at short range to 24% at long range, which is the inverse of the crystal's electronic permittivity, and is half way between at 0.3 Å. Where a band edge is made of d levels whose shell isn't full, DD-RSH-CAM's gap can be far too wide: by 1 to 3 eV in the monoxides from MnO to NiO (Liu et al., 2020, J. Phys.: Condens. Matter 32, 015502). In our tests it is 0.7 eV too wide in TiO₂, whose shell is empty, and in LiCoO₂, whose cobalt has no moment, it is 6.5 eV where HSE06 gives 4.2.", "As the Fermi level rises through the gap, the defect's charge goes from +2 to +1, then 0. (+2/+1) lies 4.49 eV above the valence-band top and 2.76 eV below the conduction-band bottom. (+1/0) lies 5.41 eV above the valence-band top and 1.84 eV below the conduction-band bottom. No negative state was found to be stable in the gap.", "Counting from the valence-band top, the study from r²SCAN's energies, in HSE06's gap of 5.9 eV, has (+2/+1) at 3.57 eV; (+1/0) at 4.52 eV. That puts (+2/+1) 2.28 eV and (+1/0) 1.33 eV below HSE06's conduction-band bottom.", "At a charge of +2, its nearest Hf (at first 2.09 Å away) moves about 0.25 Å outwards, its nearest Zr (at first 2.10 Å away) moves about 0.25 Å outwards, and its 2 nearest Ca (at first 2.33 to 2.44 Å away) move about 0.15 Å outwards. At a charge of +1, with one unpaired electron and 48% of the atoms' spin on one Hf and one Zr, its nearest Hf (at first 2.09 Å away) moves about 0.1 Å outwards, its nearest Zr (at first 2.10 Å away) moves about 0.1 Å outwards, and its 2 nearest Ca (at first 2.33 to 2.44 Å away) move about 0.05 Å outwards. At a charge of 0, its nearest Hf (at first 2.09 Å away) moves by under 0.05 Å on average, its nearest Zr (at first 2.10 Å away) moves by under 0.05 Å on average, and its 2 nearest Ca (at first 2.33 to 2.44 Å away) move by under 0.05 Å on average.", "No run was made at a negative charge, since the search stops where PBEsol shows no level of the defect's own for more electrons, so such a state isn't ruled out."]}, "run_times": {"this_property": ["Our DFT code, r²SCAN DFPT permittivity and Born charges with their ground state (20 atoms, 36 k-points, further k-points of its own for the field's response): 23 s on 16 vCPUs (AMD EPYC).", "Our DFT code, RPA@r²SCAN dielectric matrix at one q-point with its ground state (20 atoms, 2 k-points, 1,067 empty bands, 150 eV screening cutoff): 37 s on 16 vCPUs (Intel Xeon).", "Our DFT code, DD-RSH-CAM single point (20 atoms, 24 k-points): 65 s on 16 vCPUs (Intel Xeon).", "Our DFT code, DD-RSH-CAM's screened stand-in single point with band energies (20 atoms, 24 k-points, bands at 3 k-points): 2.8 min on 16 vCPUs (Intel Xeon).", "Our DFT code, r²SCAN single point (20 atoms, 36 k-points): 16 s on 4 vCPUs (Intel Xeon).", "Our DFT code, HSE06 single point with band energies (20 atoms, 24 k-points, bands at 3 k-points): 71 s on 16 vCPUs (AMD EPYC).", "Our DFT code, r²SCAN single point with band energies (20 atoms, 72 k-points, bands at 4 k-points): 28 s on 4 vCPUs (Intel Xeon).", "Our DFT code, r²SCAN DFPT Γ-point phonons, permittivity and Born charges with their ground state (20 atoms, 36 k-points, further k-points of its own for the field's response): 61 s on 16 vCPUs (AMD EPYC).", "pydefect, finite-size charge corrections, 10 runs: 2 to 3 s each on 4 vCPUs (AMD EPYC), summing to 21 s.", "Its runs, timed or not, include those on the perfect crystal, and the semilocal search for the defect's structures."]}}